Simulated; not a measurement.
{"molecule": "Ga(dmae)", "what": "The cross section and rate for the ionisation of (2-dimethylaminoethoxo)gallium by electrons, with its polarisability, in the gas", "formula": "C4H10GaNO", "ligands": {"dmae": "2-dimethylaminoethoxo"}, "about": "Each species is calculated as one molecule in vacuum, in its lowest form found. Molecules are chosen to fill series, and some have never been made.", "series": ["The ions of M(dmae), in the gas", "The ions of GaX, in the gas", "The ions of GaMeₙ(dmae), in the gas"], "method": {"structure": "The lowest form found of the neutral, a singlet, from starts that the learned potential OrbMol-v2 proposed. It was relaxed in ωB97X-D3(BJ), in PySCF.", "cross_section": "The binary-encounter-Bethe (BEB) model of Kim and Rudd (Phys. Rev. A 50, 3954), a formula with no fitted constant, on the binding and kinetic energies of Hartree–Fock orbitals from PySCF 2.15.1. Those are in def2-TZVP. The level with the largest share (97%) of the orbital that ωB97X-D3(BJ)'s ion lacks is moved to ωB97M-V's vertical ionisation energy, as is any that lies above that, and the others keep Hartree–Fock's energies, which are often too deep. The rates depend strongly on those levels, so they're rougher than the peak. It's the total over all the ions that a collision gives, but leaves out excitation followed by autoionisation. Orbitals of like energies are listed together. Atoms beyond Ne have that basis uncontracted, and SBKJC core potentials, after Huo and Kim (Chem. Phys. Lett. 319, 576). Ionisation from those cores is left out.", "on_G₀W₀'s_levels": "The same sum, on ωB97X-D3(BJ)'s orbitals in that basis, with their binding energies from PySCF's G₀W₀ (density-fitted, by analytic continuation), and with no level moved. Each estimates a band of the photoelectron spectrum, without spin–orbit coupling, though beyond about 20 eV a real band often breaks up into satellites. Levels that DFT puts deeper than 40 eV only keep DFT's energies, and are marked so. A level's make-up is Löwdin's, in the free atoms' orbitals.", "dipole_and_polarisability": "ωB97M-V without its VV10 term, in PySCF, with all electrons in x2c-TZVPPall and diffuse functions. The polarisability is the electronic part alone, from the dipole in small static fields."}, "checks_against_measurements": ["On 13 measured peak cross sections of main-group molecules (etchants, CO2 and halides of Si, Ga, Ge and Sn), BEB on Hartree–Fock's levels is off by a mean of 1.54 Å² (20.6%), and it misses the limits that were set beforehand (20% in values, 50% in their differences, and 85% of those with the right sign). Its mean signed error is -9.8%, and its largest is 3.71 Å². Its differences between related molecules are 38% off, and 10 of the 11 that are clearly not zero have the right sign. On those 13, BEB on G₀W₀'s levels is off by 22.7%, and misses the limits too. On 7 more (alcohols, oxides of nitrogen and C2H2), which are too few to judge, the two are off by 12.5% and 20.6%, or 16.1% and 19.5% with a rough value for SiMe4.", "The rates, and the cross sections away from the peak, aren't checked.", "On 240 measured photoelectron bands up to 20 eV, of 50 small closed-shell molecules with no metal (matched in order), G₀W₀ is off by a mean of 0.24 eV (1.6%) and at most 1.0 eV, which passes the limit of 3% that was set beforehand. On 58 measured first bands of closed shells, many with heavy atoms, G₀W₀ is off by a mean of 0.15 eV (1.3%) and at most 0.5 eV, which passes the limit of 3% that was set beforehand. Radicals' aren't checked.", "On 16 measured polarisabilities (of hydrides, halides, three metallocenes and OsO4), ωB97M-V is off by a mean of 0.31 Å³ (3.6%), which passes the limit of 6% that was set beforehand, as do its trends. It had no case like this one, so this counts as unchecked."], "vertical_ionisation_energy_eV": {"ωB97M-V": 7.97, "PBE0-D3(BJ)": 7.74, "r²SCAN-D4": 7.68, "B2GP-PLYP-D3(BJ)": 7.85, "CCSD(T)": 7.99}, "Hartree–Fock_orbitals_[binding_eV,kinetic_eV,electrons]": [[7.9, 26.7, 2, "moved to the ionisation energy"], [10.8, 51.7, 2], [11.2, 52.9, 2], [12.0, 43.2, 2], [14.0, 36.5, 2], [14.3, 41.1, 2], [14.7, 31.1, 2], [15.5, 35.6, 4], [15.9, 34.5, 2], [16.6, 34.4, 2], [17.7, 34.4, 2], [18.5, 29.2, 4], [21.6, 40.9, 2], [23.9, 41.2, 2], [26.7, 37.0, 2], [27.3, 44.7, 2], [30.5, 348.7, 10], [34.2, 57.0, 2], [35.3, 67.4, 2], [121.7, 166.7, 6], [177.8, 88.6, 2], [306.6, 436.0, 8], [424.4, 601.9, 2], [557.7, 794.5, 2]], "BEB_cross_section_Å²": {"8 eV": 0.00741, "10 eV": 0.526, "12 eV": 1.16, "15 eV": 2.51, "20 eV": 5.69, "30 eV": 10.8, "50 eV": 15.4, "70 eV": 16.6, "100 eV": 16.4, "200 eV": 13.4, "500 eV": 8.17, "1000 eV": 5.07}, "its_peak": {"eV": 80, "Å²": 16.7}, "BEB_rate_coefficient_for_Maxwellian_electrons_m³_per_s": {"kT = 2 eV": {"value": 6.5e-16, "with_the_methods'_highest_and_lowest_ionisation_energies": [6.5e-16, 7.7e-16]}, "kT = 3 eV": {"value": 4.1e-15, "with_the_methods'_highest_and_lowest_ionisation_energies": [4e-15, 4.5e-15]}, "kT = 5 eV": {"value": 2.3e-14, "with_the_methods'_highest_and_lowest_ionisation_energies": [2.3e-14, 2.4e-14]}, "kT = 10 eV": {"value": 1.1e-13, "with_the_methods'_highest_and_lowest_ionisation_energies": [1.1e-13, 1.1e-13]}}, "on_G₀W₀'s_levels": {"G₀W₀_levels_[binding_eV,kinetic_eV,electrons,make-up]": [[7.9, 34.0, 2, "46% Ga 4s, 21% Ga 4p"], [9.4, 54.9, 2, "69% O 2p"], [9.7, 57.6, 2, "45% O 2p, 29% N 2p"], [11.0, 42.4, 2, "21% O 2p, 20% Ga 4s"], [13.0, 36.0, 2, "50% C 2p, 32% H 1s"], [13.2, 41.3, 2, "47% C 2p, 21% H 1s"], [13.9, 31.7, 2, "55% C 2p, 38% H 1s"], [14.4, 39.4, 2, "40% C 2p, 24% O 2p"], [14.6, 33.2, 4, "55% C 2p, 28% H 1s"], [15.3, 35.4, 2, "49% C 2p, 21% H 1s"], [16.3, 36.0, 2, "47% C 2p"], [17.0, 29.7, 4, "50% C 2p, 20% N 2p"], [19.4, 44.8, 2, "30% H 1s, 25% C 2p"], [21.2, 46.2, 2, "29% C 2s, 28% H 1s"], [23.7, 70.9, 2, "42% C 2s, 27% H 1s"], [24.0, 203.3, 2, "50% Ga 3d, 21% C 2s"], [24.5, 170.7, 2, "42% Ga 3d, 27% C 2s"], [24.8, 347.0, 8, "98% Ga 3d"], [28.9, 63.1, 2, "34% O 2s, 21% N 2s"], [29.7, 55.3, 2, "26% O 2s, 24% C 2s"], [103.8, 165.6, 6, "100% Ga 3p", "DFT's"], [154.6, 87.9, 2, "100% Ga 3s", "DFT's"], [280.6, 435.5, 8, "99% C 1s", "DFT's"], [393.2, 601.4, 2, "100% N 1s", "DFT's"], [521.4, 793.8, 2, "100% O 1s", "DFT's"]], "BEB_cross_section_Å²": {"8 eV": 0.0157, "10 eV": 0.548, "12 eV": 1.47, "15 eV": 3.19, "20 eV": 7.05, "30 eV": 12.8, "50 eV": 17.7, "70 eV": 18.8, "100 eV": 18.5, "200 eV": 15.1, "500 eV": 9.19, "1000 eV": 5.7}, "its_peak": {"eV": 77, "Å²": 18.9}, "BEB_rate_coefficient_for_Maxwellian_electrons_m³_per_s": {"kT = 2 eV": 7.8e-16, "kT = 3 eV": 4.9e-15, "kT = 5 eV": 2.8e-14, "kT = 10 eV": 1.3e-13}, "agreement": "Its first level, at 7.92 eV, is 1% below ωB97M-V's vertical ionisation energy. Its peak is 13% above that on Hartree–Fock's levels, and its rate at kT = 3 eV is 22% above theirs."}, "in_ωB97M-V": {"dipole_moment_D": 4.26, "mean_polarisability_Å³": 14.7}, "atoms_in_ωB97X-D3(BJ)_Å": "Ga 0.000 0.000 0.000; O -0.755 -0.375 -1.661; C -0.438 -1.527 -2.382; C 0.939 -2.057 -1.977; N 1.070 -2.055 -0.515; C 0.242 -3.076 0.125; C 2.459 -2.142 -0.074; H -0.421 -1.322 -3.470; H -1.206 -2.314 -2.232; H 1.128 -3.064 -2.398; H 1.710 -1.375 -2.371; H 0.550 -4.098 -0.167; H 0.326 -2.981 1.218; H -0.812 -2.933 -0.151; H 2.925 -3.103 -0.365; H 3.040 -1.320 -0.517; H 2.504 -2.045 1.021", "run_times": ["ωB97X-D3(BJ) relaxations of a neutral species, with its vibrations, and its single points in four functionals and with spin–orbit coupling, and its ions at that structure, its Hartree–Fock orbitals and its dipole in small fields, in PySCF (17 atoms): 739 s on 8 vCPUs (AMD EPYC).", "ωB97X-D3(BJ) single points of a neutral and its cation, with the neutral's Hartree–Fock orbitals and G0W0 levels, in PySCF (17 atoms): 121 s on 8 vCPUs (Intel Xeon)."]}